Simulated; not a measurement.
{"title": "Selective deposition: HfCl₄ [hafnium tetrachloride] on a layer of the inhibitor AcOH [acetic acid] on methylated amorphous SiO₂ (a model of SiOCH), with 2.8 Si–CH₃ and 1.4 OH per nm²", "layer": {"each_molecule_binds_by": "AcOH + OH* → C₂H₃O₂* + H₂O", "molecules_in_the_full_cell": 1, "molecules_per_nm2": 0.7, "note": "The layer is taken as given here, whether or not it would form and last at a process's temperature."}, "notation": "A star marks what is bound to the surface, and an inhibitor's group is written as its formula in square brackets.", "series": [{"series": "Selective deposition: HfCl₄ [hafnium tetrachloride] on a layer of AcOH [acetic acid] on each surface", "what_changes": "the surface"}, {"series": "Selective deposition: each precursor on a layer of AcOH [acetic acid] on methylated amorphous SiO₂ (a model of SiOCH), with 2.8 Si–CH₃ and 1.4 OH per nm²", "what_changes": "the precursor"}, {"series": "Selective deposition: HfCl₄ [hafnium tetrachloride] on a layer of each inhibitor on methylated amorphous SiO₂ (a model of SiOCH), with 2.8 Si–CH₃ and 1.4 OH per nm²", "what_changes": "the inhibitor"}], "method": {"slab": "The slab was cut from a glass that the learned potential PET-MAD-S 1.6 quenched from the melt, and that r²SCAN+rVV10 relaxed to zero stress. Its lower part is held, and the cut bonds there are capped with H or OH. That potential chose which silanols to condense, and CH₃ then took the place of four of the six OH that were left. One OH lies in the open, and the other is sheltered, on a Si that also bears a CH₃. r²SCAN+rVV10 relaxed that, and found none of a learned potential's annealed forms lower. Learned potentials proposed the layer's packing. For this record DFT relaxed all but the 34 held atoms of the slab's 114 (Si₂₉C₆H₂₂O₅₇), in a periodic cell of 12.05 by 12.04 Å at 91° (1.45 nm²) that is 27.5 Å high.", "dft": "Plane-wave PAW DFT, with a cutoff of 540 eV (around which the plane waves fade out), the Γ point alone, Gaussian smearing of 0.01 eV and a dipole correction. Each gas is one molecule in a box, at the same cutoff. Structures were converged on r²SCAN+rVV10's own forces, to 0.05 eV/Å, or at worst 0.1, unless a doubt says otherwise, by our optimiser, in which a learned potential only chooses the next point. Each energy is then a single point with a search for lower electronic states, magnetic ones included. The values in HSE06-D3(BJ), optB88-vdW, rev-vdW-DF2 and ωB97M-V are such single points on r²SCAN+rVV10's structures, and not those methods' own minima or saddles.", "search": "The structures were proposed by the potential PET-MAD (PET-MAD-S 1.6, learned from r²SCAN without spin), with D3(BJ) added. For binding, the whole precursor was dropped on the layer from up to 32 starts, and the lowest were briefly annealed with the layer. A reaction's own start counts as bound too, unless the potential's way in to it has a hump that would hinder it. A lower start behind such a hump is noted, or listed as a reaction if it binds by over 1.8 eV. Each search's energies count from the lowest, in DFT, of a few forms of the layer alone, among them any lower one that it had itself made. These reactions were searched, unless a note says otherwise: the sort that is fastest on the clean face and up to two others, at the roomiest places that the layer leaves, and the likeliest of a few sorts of attack on the inhibitor. For each, the precursor was lowered into the layer from up to 32 starts, held with its bonds half made, and annealed. The lowest structures were climbed to saddles, or scanned along those bonds. Where the top was low, the precursor was also drawn back out by stages, to look for a higher point on its way in. DFT then converged the best path's top and its products, but didn't follow the path between them. A saddle has a negative curvature in DFT along the reacting bonds, and may have soft unstable motions besides. Where none was reached, the top is a structure that springs held, without the springs' energy, which can lie above or below the true saddle. Where the way in has a top too, the values are for the one whose free energy at 500 K is estimated to be higher, and each rate takes whichever is higher by its own method and temperature. A second learned potential also annealed some of the best structures, and its structure is used where DFT found that clearly lower. A lower pose or path, or another reaction altogether, may exist.", "states": "All of these are r²SCAN+rVV10's, unless a key names another method. An atom's number is its place in the cell, and a bonded neighbour is any atom within about 1.3 times the sum of the covalent radii, which at a saddle can be a mere contact. Energies count from the surface before the step, with any arriving gas far away. A slab's gap and edges are those of the whole thin slab at its k-points, surface states and underside included, so they aren't the material's own. The dipole is the whole cell's, and is positive where its positive end is on top. The room above a site is the mean distance to the inhibitors' nearest heavy atom from points 1.5, 3 and 4.5 Å above it, each counted up to 6 Å. Positions are those of the precursor and the atoms that hold it, with the vacuum along +z.", "rates": "Rates are by transition-state theory, from each named method's energies on r²SCAN+rVV10's structures, with a value for each temperature. The spread is the range of the methods' logarithms. rev-vdW-DF2 and optB88-vdW are close kin, so their agreement shows little. Gases are ideal, with their translation, rigid rotation, symmetry number and spin. Calculated vibrations are r²SCAN+rVV10's harmonic ones, of the whole molecule and of the surface's light atoms that it engages. A small imaginary one counts as real, and any under 50 cm⁻¹ is raised to that. Vibrations from the clean face are r²SCAN+rVV10's harmonic ones for the same sort of state without the inhibitor, so they leave out any entropy that crowding takes. Estimated vibrations come from a rule of ours, which turns a gas's rigid motions into soft vibrations and is fitted to calculated ones, so their prefactors are only typical ones. On 919 calculated states, most of them outside that fit, it misses the free energy's thermal part by 12% on average (about 13-fold in a rate at 280 °C), and by far more with bulky ligands, so it's shifted to match a like calculated state where there is one. Every site is taken to cover 0.2 nm², to match the calculated one, to ignore its neighbours and to trap each molecule that strikes it while it's empty. Desorption follows from that by detailed balance. “At once” marks a constant over kT/h, about 10¹³ s⁻¹, where this theory fails and no spread is given. A reaction's rate is how fast an unreacted site is converted for good, if that were its only reaction. A product can fall back until its by-product leaves, or until a further step uses it up, which is assumed to take a second. Only the time that a site spends unreacted is counted, so a rate can exceed that step's. The rate includes the wait for a molecule, so it can't exceed the collisions, and methods that all reach that limit may still differ on the barrier. Tunnelling, other conformers and a weakly bound molecule's free gliding are left out, so the spread isn't the whole error. These are single steps on an ideal face, and not rates of growth."}, "known_errors": ["This method's transition states missed our check against measurements: r²SCAN+rVV10 put 18 of 19, mostly of small molecules on silicon and metals, lower against the gas than experiments do, and was off by 0.38 eV on average (76% of their mean size, or 3.7 decades in a rate at 250 °C), and rev-vdW-DF2 by 0.30 eV (59%). A second check judged r²SCAN+rVV10's mean errors by pass marks that we fixed beforehand. Its measurements are mostly of small molecules, and its desorptions mostly of weakly bound ones, near 200 K. The 55 free-energy barriers to desorption from metals were 22% off, mostly too high, which passes, but is no better than guessing one value for all (rev-vdW-DF2 was 30% off, mostly too low, and misses). Without Au and Ag r²SCAN+rVV10's error is 32%, which would miss. The 31 on bare oxides and graphite were 18% off, which passes (rev-vdW-DF2 was 29% off, and misses). The 20 prefactors of desorption were 1.5 decades off, mostly too high, which only just passes, but is no better than guessing one value for all. The 16 free-energy barriers to a first reaction on metals were 26% off, mostly too low, which misses (rev-vdW-DF2 was 26% off, mostly too low, and misses). The 14 free-energy barriers to a layer's decomposition on metals were 51% off, mostly too high, which misses, and is no better than guessing one value for all (rev-vdW-DF2 was 50% off, and misses). The worst was four times too high, in a perfect layer that left its fragments no free site, and 3 more layers gave no value. The 10 chances that a precursor reacts at a collision were 4.2 decades off, too high in 8, which misses, and is no better than guessing one value for all (rev-vdW-DF2 was 4.0 decades off, too high in 8, and misses). About half of those references are our estimates from the dose that saturates a face, whereas the calculation is for its best site. The 12 chances that H₂ or CH₄ reacts at a collision with a metal were 1.6 decades off, too high in 12, which passes (rev-vdW-DF2 was 1.0 decades off, too high in 10, and passes). The 43 full layers' densities were 27% off, which misses. On metals the outcome was right for 42 of 43 molecules that react on heating, and 18 of 27 that leave whole, which misses. Another 5 of its slowest cases hadn't ended. No rate was checked for a precursor of Mo, Ru or Hf, on a native oxide, or for any precursor on a layer.", "The layer is one packing in a small periodic cell, on an ideal slab, and a missing molecule repeats in every cell. A real layer has a range of gaps, and boundaries and dirt, and can spread aside to make room. A co-reactant can also change it, as by hydrolysing a silane's remaining ligands. So these numbers don't say whether a real film grows. No barrier in a layer has been checked against a measurement.", "Forty cases on layers were searched again, from another seed and with twice the effort. In r²SCAN+rVV10, 76 bound states moved by 0.06 eV on average (5% of the binding), and three were lower by 0.2 to 0.9 eV. 126 reactions' tops moved by 0.15 eV (13% of their mean distance from the gas's level): 12 were lower by 0.2 to 1.3 eV, and 14 higher by 0.2 to 1.0. So the fastest rate at 250 °C moved over a hundredfold on 17 of 75 faces. Both searches share their potentials and their rules for sites, and can miss the same path.", "Outside the rates, energies are electronic ones, extrapolated to no smearing, with no zero-point, thermal or entropy terms and no spin–orbit coupling. They hold for this slab and coverage, and the slab's size wasn't varied for this case.", "These are calculated steps on ideal slabs, and no forecast of whether or where a film grows, even where the methods agree. A rule that we built on such steps called 22 of 50 published cases of selective deposition rightly (44%), where always saying “no selectivity” gets 25.", "The SiOCH slab may not be in its lowest form. "], "doubts": ["This is one patch of 1.5 nm² of one glass, whose sites differ from each other and from other patches'. It has strained small rings, and hollows about 5 Å deep. Its methyls are all on top, where a real low-k film also has them inside, and often pores."], "on_the_full_layer": {"the_layer_alone": {"room_above_the_roomiest_site_Å": 6.0, "gap_eV": {"r²SCAN+rVV10": 5.8, "HSE06-D3(BJ)": 6.88}, "band_edges_from_the_vacuum_eV": {"r²SCAN+rVV10": {"highest_filled": -6.81, "lowest_empty": -1.02}, "HSE06-D3(BJ)": {"highest_filled": -7.73, "lowest_empty": -0.85}}, "dipole_e_Å": 0.18}, "binding": {"value": {"quantity": "adsorption energy of the whole precursor, which is negative where it binds", "eV": {"r²SCAN+rVV10": -0.99, "HSE06-D3(BJ)": -1.15, "optB88-vdW": -1.09, "rev-vdW-DF2": -0.88, "ωB97M-V": -1.06}, "agreement": "The slab's 5 methods with dispersion agree on the sign, and span 0.27 eV, or 27% of r²SCAN+rVV10's value."}, "held_by": "bonding of its Hf to an inhibitor's O", "shortest_distances_Å": {"its Hf to an inhibitor's O": 2.24}, "height_of_its_Hf_above_the_undisturbed_layer's_highest_heavy_atom_Å": 0.1, "bader_charge_of_the_bound_molecule_e": -0.06}, "reactions": [{"sort": "exchange of its Cl with the face's O–H", "equation": "O–H* + HfCl₄ → O–HfCl₃* + HCl", "outcome": "DFT converged a saddle, which in the learned potential leads from the whole precursor to the products. On the way in between the inhibitors, the potential found no hump that lay above both its own top of the reaction and a level 1.1 eV under the gas.", "values": [{"quantity": "energy of the saddle, from the layer and the gas apart", "eV": {"r²SCAN+rVV10": 0.28, "HSE06-D3(BJ)": 0.15, "optB88-vdW": 0.11, "rev-vdW-DF2": 0.36, "ωB97M-V": 0.27}, "agreement": "The slab's 5 methods with dispersion agree on the sign, and span 0.25 eV, or 89% of r²SCAN+rVV10's value."}, {"quantity": "barrier, from the bound precursor to the saddle", "eV": {"r²SCAN+rVV10": 1.27, "HSE06-D3(BJ)": 1.3, "optB88-vdW": 1.2, "rev-vdW-DF2": 1.24, "ωB97M-V": 1.33}, "agreement": "The slab's 5 methods with dispersion span 0.13 eV, or 10% of r²SCAN+rVV10's value."}, {"quantity": "that top less the same reaction's on the clean face, each from its own reactants apart, in its own cell and at its own best site, which needn't be the same one", "eV": {"r²SCAN+rVV10": 0.57, "HSE06-D3(BJ)": 0.54, "optB88-vdW": 0.5, "rev-vdW-DF2": 0.58, "ωB97M-V": 0.5}, "agreement": "The slab's 5 methods with dispersion agree on the sign, and span 0.08 eV, or 14% of r²SCAN+rVV10's value."}, {"quantity": "reaction energy with all the products on the surface, from the layer and the gas apart", "eV": {"r²SCAN+rVV10": 0.09, "HSE06-D3(BJ)": -0.1, "optB88-vdW": -0.11, "rev-vdW-DF2": 0.14, "ωB97M-V": -0.01}, "agreement": "The slab's 5 methods with dispersion disagree on the sign, and span 0.25 eV, about a value near zero."}, {"quantity": "reaction energy with its last product in the gas, from the layer and the gas apart", "eV": {"r²SCAN+rVV10": 0.36, "HSE06-D3(BJ)": 0.17, "optB88-vdW": 0.17, "rev-vdW-DF2": 0.37, "ωB97M-V": 0.23}, "agreement": "The slab's 5 methods with dispersion agree on the sign, and span 0.20 eV, or 56% of r²SCAN+rVV10's value."}], "states": [{"state": "the reaction's top", "energy_eV": 0.28, "lengths_Å": {"H107–Cl118": 1.38, "Hf115–O106": 2.01, "O106–H107": 1.5, "Hf115–Cl118": 2.83}, "height_of_its_Hf_above_the_undisturbed_layer's_highest_heavy_atom_Å": -1.2, "bonded_neighbours_Å": {"O106": "Si72 1.65, Hf115 2.01", "H107": "Cl118 1.38", "Hf115": "O106 2.01, Cl117 2.30, Cl119 2.30, Cl116 2.35, Cl118 2.83", "Cl118": "H107 1.38, Hf115 2.83"}, "bader_charges_e": {"O106": -1.48, "H107": 0.45, "Hf115": 2.48, "Cl118": -0.48}, "gap_eV": {"r²SCAN+rVV10": 4.56, "HSE06-D3(BJ)": 5.84}, "dipole_e_Å": 0.0}, {"state": "the products on the surface", "energy_eV": 0.09, "lengths_Å": {"H107–Cl118": 1.3, "Hf115–O106": 1.91, "O106–H107": 2.84, "Hf115–Cl118": 4.55}, "height_of_its_Hf_above_the_undisturbed_layer's_highest_heavy_atom_Å": -1.1, "bonded_neighbours_Å": {"O106": "Si72 1.63, Hf115 1.91", "H107": "Cl118 1.30", "Hf115": "O106 1.91, Cl117 2.30, Cl119 2.32, Cl116 2.32", "Cl118": "H107 1.30"}, "bader_charges_e": {"O106": -1.47, "H107": 0.34, "Hf115": 2.48, "Cl118": -0.37}, "gap_eV": {"r²SCAN+rVV10": 4.91, "HSE06-D3(BJ)": 6.19}, "dipole_e_Å": -0.18}, {"state": "the surface without what leaves", "energy_eV": 0.36, "lengths_Å": {"Hf115–O106": 1.9}, "height_of_its_Hf_above_the_undisturbed_layer's_highest_heavy_atom_Å": -1.1, "bonded_neighbours_Å": {"O106": "Si72 1.64, Hf115 1.90", "Hf115": "O106 1.90, Cl117 2.30, Cl119 2.32, Cl116 2.33"}, "bader_charges_e": {"O106": -1.46, "Hf115": 2.48}, "gap_eV": {"r²SCAN+rVV10": 4.94, "HSE06-D3(BJ)": 6.21}, "dipole_e_Å": 0.05}], "positions_Å": {"the reaction's top": "Si72 8.64 6.60 14.63; O106 7.46 6.30 15.74; H107 7.83 6.39 17.19; Hf115 5.57 5.96 16.33; Cl116 4.43 4.56 17.84; Cl117 4.60 8.03 16.60; Cl118 7.37 6.29 18.49; Cl119 4.73 5.19 14.34"}}, {"sort": "an attack at the O that anchors the inhibitor, with a ligand going to the face's Si", "equation": "[C₂H₃O₂]* + HfCl₄ → Cl* + [C₂H₃O₂]HfCl₃", "outcome": "DFT converged a saddle, which in the learned potential leads from the whole precursor to the products. On the way in between the inhibitors, the potential found no hump that lay above both its own top of the reaction and a level 1.1 eV under the gas.", "values": [{"quantity": "energy of the saddle, from the layer and the gas apart", "eV": {"r²SCAN+rVV10": 0.24, "HSE06-D3(BJ)": 0.15, "optB88-vdW": 0.11, "rev-vdW-DF2": 0.32, "ωB97M-V": 0.17}, "agreement": "The slab's 5 methods with dispersion agree on the sign, and span 0.21 eV, or 88% of r²SCAN+rVV10's value."}, {"quantity": "barrier, from the bound precursor to the saddle", "eV": {"r²SCAN+rVV10": 1.23, "HSE06-D3(BJ)": 1.3, "optB88-vdW": 1.2, "rev-vdW-DF2": 1.19, "ωB97M-V": 1.23}, "agreement": "The slab's 5 methods with dispersion span 0.11 eV, or 9% of r²SCAN+rVV10's value."}, {"quantity": "reaction energy with all the products on the surface, from the layer and the gas apart", "eV": {"r²SCAN+rVV10": -0.41, "HSE06-D3(BJ)": -0.56, "optB88-vdW": -0.57, "rev-vdW-DF2": -0.29, "ωB97M-V": -0.57}, "agreement": "The slab's 5 methods with dispersion agree on the sign, and span 0.28 eV, or 68% of r²SCAN+rVV10's value."}, {"quantity": "reaction energy with its last product in the gas, from the layer and the gas apart", "eV": {"r²SCAN+rVV10": 0.04, "HSE06-D3(BJ)": 0.03, "optB88-vdW": 0.09, "rev-vdW-DF2": 0.02, "ωB97M-V": 0.05}, "agreement": "The slab's 5 methods with dispersion agree on the sign, and span 0.07 eV, about a value near zero."}], "states": [{"state": "the reaction's top", "energy_eV": 0.24, "lengths_Å": {"Hf115–O110": 1.99, "Cl116–Si71": 2.18, "Hf115–Cl116": 2.78, "O110–Si71": 3.53}, "height_of_its_Hf_above_the_undisturbed_layer's_highest_heavy_atom_Å": 0.3, "bonded_neighbours_Å": {"Si71": "O65 1.62, O66 1.64, O78 1.64, O111 2.19, Cl116 2.18", "O110": "C109 1.30, Hf115 1.99", "Hf115": "O110 1.99, Cl118 2.31, Cl117 2.32, Cl119 2.32, Cl116 2.78", "Cl116": "Si71 2.18, Hf115 2.78"}, "bader_charges_e": {"Si71": 3.29, "O110": -1.28, "Hf115": 2.49, "Cl116": -0.76}, "gap_eV": {"r²SCAN+rVV10": 5.13, "HSE06-D3(BJ)": 6.22}, "dipole_e_Å": -0.36}, {"state": "the products on the surface", "energy_eV": -0.41, "lengths_Å": {"Hf115–O110": 1.99, "Cl116–Si71": 2.01, "Hf115–Cl116": 5.18, "O110–Si71": 5.67}, "height_of_its_Hf_above_the_undisturbed_layer's_highest_heavy_atom_Å": -0.8, "bonded_neighbours_Å": {"Si71": "O65 1.61, O78 1.62, O66 1.63, Cl116 2.01", "O110": "C109 1.34, Hf115 1.99", "Hf115": "O110 1.99, O77 2.42, O76 2.44, Cl119 2.32, Cl118 2.34, Cl117 2.40", "Cl116": "Si71 2.01"}, "bader_charges_e": {"Si71": 3.3, "O110": -1.26, "Hf115": 2.55, "Cl116": -0.77}, "gap_eV": {"r²SCAN+rVV10": 4.54, "HSE06-D3(BJ)": 5.77}, "dipole_e_Å": -0.99}, {"state": "the surface without what leaves", "energy_eV": 0.04, "lengths_Å": {"Cl116–Si71": 2.03}, "bonded_neighbours_Å": {"Si71": "O78 1.60, O65 1.61, O66 1.63, Cl116 2.03", "Cl116": "Si71 2.03"}, "bader_charges_e": {"Si71": 3.3, "Cl116": -0.79}, "gap_eV": {"r²SCAN+rVV10": 6.33, "HSE06-D3(BJ)": 7.36}, "dipole_e_Å": -0.22}]}], "rates": {"celsius": [150, 250, 350], "gas_pressure_Pa": 10, "log10_collisions_with_a_site_per_second": [4.2, 4.1, 4.1], "the_whole_molecule": {"vibrations": "estimated", "entropy_of_adsorption_J_per_mol_K_at_250_C_and_1_bar": -176, "desorption": {"log10_prefactor_per_second_at_250_C": 17.1, "arrhenius_activation_energy_eV_at_250_C": {"r²SCAN+rVV10": 0.99, "rev-vdW-DF2": 0.87, "optB88-vdW": 1.09, "HSE06-D3(BJ)": 1.14, "ωB97M-V": 1.05}, "log10_rate_constant_per_second": {"r²SCAN+rVV10": [5.3, 7.6, 9.1], "rev-vdW-DF2": [6.7, 8.7, 10.0], "optB88-vdW": [4.1, 6.6, 8.3], "HSE06-D3(BJ)": [3.5, 6.1, 7.8], "ωB97M-V": [4.5, 6.9, 8.6], "spread": [3.2, 2.6, 2.2]}}, "log10_share_of_sites_taken_if_it_did_not_react": {"r²SCAN+rVV10": [-1.2, -3.5, -5.0], "rev-vdW-DF2": [-2.5, -4.6, -5.9], "optB88-vdW": [-0.3, -2.5, -4.2], "HSE06-D3(BJ)": [-0.1, -2.0, -3.8], "ωB97M-V": [-0.5, -2.8, -4.5], "spread": [2.4, 2.6, 2.1]}}, "reactions": [{"equation": "O–H* + HfCl₄ → O–HfCl₃* + HCl", "vibrations": "calculated and from the clean face and estimated", "over_its_transition_state_from_the_bound_molecule": {"log10_prefactor_per_second_at_250_C": 13.1, "arrhenius_activation_energy_eV_at_250_C": {"r²SCAN+rVV10": 1.26, "rev-vdW-DF2": 1.23, "optB88-vdW": 1.2, "HSE06-D3(BJ)": 1.29, "ωB97M-V": 1.32}, "log10_rate_constant_per_second": {"r²SCAN+rVV10": [-1.9, 0.9, 2.9], "rev-vdW-DF2": [-1.5, 1.3, 3.2], "optB88-vdW": [-1.1, 1.6, 3.4], "HSE06-D3(BJ)": [-2.2, 0.7, 2.7], "ωB97M-V": [-2.6, 0.4, 2.4], "spread": [1.5, 1.2, 1.0]}}, "log10_reverse_rate_constant_per_second": {"r²SCAN+rVV10": [9.6, 9.9, 10.1], "rev-vdW-DF2": [9.2, 9.6, 9.9], "optB88-vdW": [9.2, 9.6, 9.8], "HSE06-D3(BJ)": [8.8, 9.3, 9.6], "ωB97M-V": [8.5, 9.0, 9.4], "spread": [1.1, 0.9, 0.7]}, "desorption_of_its_by_product": {"log10_prefactor_per_second_at_250_C": 14.0, "arrhenius_activation_energy_eV_at_250_C": {"r²SCAN+rVV10": 0.17, "rev-vdW-DF2": 0.14, "optB88-vdW": 0.2, "HSE06-D3(BJ)": 0.18, "ωB97M-V": 0.15}, "log10_rate_constant_per_second": {"r²SCAN+rVV10": [11.9, 12.3, 12.5], "rev-vdW-DF2": [12.2, 12.6, 12.8], "optB88-vdW": [11.6, 12.1, 12.4], "HSE06-D3(BJ)": [11.8, 12.2, 12.5], "ωB97M-V": [12.1, 12.5, 12.7], "spread": [0.6, 0.5, 0.4]}}, "log10_chance_that_a_colliding_molecule_reacts_before_it_leaves": {"r²SCAN+rVV10": [-7.2, -6.6, -6.2], "rev-vdW-DF2": [-8.2, -7.4, -6.8], "optB88-vdW": [-5.2, -5.0, -4.8], "HSE06-D3(BJ)": [-5.7, -5.4, -5.1], "ωB97M-V": [-7.1, -6.6, -6.1], "spread": [3.0, 2.4, 2.0]}, "log10_rate_per_site_per_second_if_it_were_the_only_reaction": {"r²SCAN+rVV10": [-3.1, -2.5, -2.1], "rev-vdW-DF2": [-4.0, -3.3, -2.8], "optB88-vdW": [-1.4, -0.9, -0.7], "HSE06-D3(BJ)": [-2.3, -1.3, -1.1], "ωB97M-V": [-3.1, -2.4, -2.1], "spread": [2.6, 2.4, 2.1]}}, {"equation": "[C₂H₃O₂]* + HfCl₄ → Cl* + [C₂H₃O₂]HfCl₃, where the inhibitor's group is in square brackets", "vibrations": "calculated and estimated", "over_its_transition_state_from_the_bound_molecule": {"log10_prefactor_per_second_at_250_C": 11.6, "log10_rate_constant_per_second": {"r²SCAN+rVV10": [-4.2, -1.2, 0.9], "rev-vdW-DF2": [-3.7, -0.8, 1.2], "optB88-vdW": [-3.8, -0.9, 1.1], "HSE06-D3(BJ)": [-5.0, -1.8, 0.4], "ωB97M-V": [-4.2, -1.2, 0.9], "spread": [1.3, 1.0, 0.8]}}, "log10_rate_per_site_per_second_if_it_were_the_only_reaction": {"r²SCAN+rVV10": [-5.4, -4.6, -4.1], "rev-vdW-DF2": [-6.2, -5.4, -4.7], "optB88-vdW": [-4.1, -3.4, -3.1], "HSE06-D3(BJ)": [-5.0, -3.8, -3.4], "ωB97M-V": [-4.7, -4.0, -3.6], "spread": [2.1, 2.0, 1.6]}}]}}, "run_times": ["annealing of the layer with the learned potential PET-MAD and D3(BJ) (114 atoms): 529 s on 16 vCPUs (AMD EPYC).", "search for the precursor's poses on the layer with the learned potential PET-MAD and D3(BJ) (119 atoms): 699 s on 16 vCPUs (AMD EPYC).", "search for the precursor's reaction in the layer with the learned potential PET-MAD and D3(BJ), 2 runs (119 atoms): 2,073 to 2,634 s each on 16 vCPUs (AMD EPYC).", "r²SCAN+rVV10 relaxation of a molecule in the DFT code, with the learned potential PET-MAD choosing the steps, 3 runs (2 to 11 atoms): 15 to 50 s each on 8 vCPUs (AMD EPYC).", "r²SCAN+rVV10 single point of a molecule in the DFT code, with a search for lower electronic states, 3 runs (2 to 11 atoms): 16 to 68 s each on 8 vCPUs (AMD EPYC).", "r²SCAN+rVV10 relaxation, with the learned potential PET-MAD choosing the steps, 8 runs (108 to 119 atoms): 36 to 108 s each on 16 vCPUs (AMD EPYC).", "anneals by molecular dynamics, and relaxations with a learned potential, and not DFT, 3 runs (119 atoms): 157 to 171 s each on one shared H100.", "r²SCAN+rVV10 single point, with a search for lower electronic states, 8 runs (108 to 119 atoms): 64 to 121 s each on 16 vCPUs (AMD EPYC).", "r²SCAN+rVV10 search for a saddle in the DFT code, with the learned potential PET-MAD choosing the steps, 2 runs (119 atoms): 64 to 119 s each on 16 vCPUs (AMD EPYC).", "rev-vdW-DF2 single point, with a search for lower electronic states (114 atoms): 83 s on 16 vCPUs (Intel Xeon).", "optB88-vdW single point, with a search for lower electronic states (114 atoms): 52 s on 16 vCPUs (AMD EPYC).", "HSE06-D3(BJ) single point, with a search for lower electronic states (114 atoms): 20 s on one H200.", "ωB97M-V single point, with a search for lower electronic states (114 atoms): 31 s on one H200.", "rev-vdW-DF2 single point of a molecule in the DFT code, with a search for lower electronic states, 3 runs (2 to 11 atoms): 15 to 44 s each on 8 vCPUs (AMD EPYC).", "optB88-vdW single point of a molecule in the DFT code, with a search for lower electronic states, 3 runs (2 to 11 atoms): 11 to 45 s each on 8 vCPUs (AMD EPYC).", "HSE06-D3(BJ) single point of a molecule in the DFT code, with a search for lower electronic states, 2 runs (2 to 5 atoms): 14 to 31 s each on 8 vCPUs (AMD EPYC).", "ωB97M-V single point of a molecule in the DFT code, with a search for lower electronic states, 2 runs (2 to 5 atoms): 35 to 54 s each on 8 vCPUs (AMD EPYC).", "HSE06-D3(BJ) single point of a molecule in the DFT code, with a search for lower electronic states (11 atoms): 14 s on one H200.", "ωB97M-V single point of a molecule in the DFT code, with a search for lower electronic states (11 atoms): 21 s on one H200.", "rev-vdW-DF2 single points on 7 structures in the DFT code, with a search for lower electronic states (119 atoms): 393 s on 16 vCPUs (AMD EPYC).", "optB88-vdW single points on 7 structures in the DFT code, with a search for lower electronic states (119 atoms): 479 s on 16 vCPUs (AMD EPYC).", "HSE06-D3(BJ) single points on 7 structures in the DFT code, with a search for lower electronic states (119 atoms): 88 s on one H200.", "ωB97M-V single points on 7 structures in the DFT code, with a search for lower electronic states (119 atoms): 210 s on one H200.", "r²SCAN+rVV10 force constants by finite differences in the DFT code, 4 runs (114 to 119 atoms): 152 to 1,581 s each on 16 vCPUs (AMD EPYC, Intel Xeon).", "r²SCAN+rVV10 force constants by finite differences in the DFT code (5 atoms): 127 s on 8 vCPUs (AMD EPYC)."]}